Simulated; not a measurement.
{"formula": "Sr2Ni3Sn5", "space_group": "Ibam", "property": "relaxed structure and formation energy", "method": {"name": "r²SCAN", "program": "dft", "known_error": "On alloys and other crystals with few anions or none in our tests, it missed measured formation enthalpies by 0.05 eV per atom and volumes by 1.5% on average. Its competing phases and elements may have used any of our builds. Put on one zero, their energies agreed within 0.13 meV per atom in nine of ten, but about one magnetic run in fifty ended in another state."}, "notes": ["A learned potential took the relaxation's first steps, and DFT finished it. No distortion of lower symmetry was looked for, except any that an order of spins or orbitals brings, so the crystal may be unstable against one.", "The values with spin–orbit coupling rest on a further run, with no atom moved. All the others leave it out.", "The hull is built from a list of measured and predicted phases of these elements, in the same method. Most of those were relaxed by a learned potential and then loosely by DFT, which in a few left the potential's cell as it was.", "In our tests the cohesive energies of 22 transition metals missed by 0.4 eV per atom on average, and a compound carries its elements' errors in proportion.", "The states at the Fermi level are averaged over about 0.1 eV.", "A label such as Ni1 counts that element's sites, in the structure's order.", "The formation energy is relative to fcc Sr (ferromagnetic in r²SCAN, unlike the real metal; the moments lower that metal by about 8 meV per Sr atom), ferromagnetic fcc Ni and grey Sn.", "Our list of phases has no other structure of this formula, so none was compared.", "r²SCAN puts grey tin, the reference for Sn, about 0.1 eV per atom too far below white tin, the metal (against the real difference in Mehl et al., arXiv:2010.07168). So a metal's formation energy can be about 0.1 eV too high for each Sn atom, as our fit to measured intermetallics also finds, with a wide scatter. That changes its energy above the hull only where elemental Sn is a competing phase."], "structure": {"cell": {"a": 10.779, "b": 12.808, "c": 6.435}, "sites": [["Sr", "8j", 0.2425, 0.361, 0], ["Ni", "4a", 0, 0, 0.25], ["Ni", "8j", 0.1131, 0.6289, 0], ["Sn", "4b", 0.5, 0, 0.25], ["Sn", "8g", 0, 0.2455, 0.25], ["Sn", "8j", 0.1537, 0.0942, 0]], "relaxed_in": "r²SCAN", "before_relaxation": {"source": "a calculated one from the Alexandria database", "space_group": "Ibam", "cell": {"a": 10.88, "b": 12.9, "c": 6.483}, "sites": [["Sr", "8j", 0.2408, 0.3587, 0], ["Ni", "4a", 0, 0, 0.25], ["Ni", "8j", 0.112, 0.6305, 0], ["Sn", "4b", 0.5, 0, 0.25], ["Sn", "8g", 0, 0.2418, 0.25], ["Sn", "8j", 0.1566, 0.0921, 0]]}}, "values": {"formation_energy_eV_per_atom": -0.422, "energy_above_hull_meV_per_atom": 37, "cohesive_energy_eV_per_atom": 3.81, "band_gap_eV": 0.0, "states_at_fermi_level_per_eV_per_atom": 0.42, "unenhanced_sommerfeld_coefficient_mJ_per_K2_per_mol_of_atoms": 1.0, "density_g_per_cm3": 7.06, "volume_Å3_per_atom": 22.21, "magnetic_order": "none", "formation_energy_with_spin_orbit_eV_per_atom": -0.422, "band_gap_with_spin_orbit_eV": 0.0, "states_at_fermi_level_with_spin_orbit_per_eV_per_atom": 0.43, "dimensions_of_bonding": 3, "is_polar": false, "nearest_neighbours_Å": {"Ni–Sn": 2.55, "Sr–Sn": 3.19}, "neighbours": {"Sr": "10 Sn at 3.19 to 3.55 Å and 6 Ni at 3.36 to 3.70 Å", "Ni1": "6 Sn (4 at 2.61 and 2 at 3.14 Å), 2 Ni at 3.22 Å and 4 Sr at 3.67 Å", "Ni2": "5 Sn (1 at 2.55, 2 at 2.58 and 2 at 2.61 Å) and 3 Sr (1 at 3.36 and 2 at 3.51 Å)", "Sn1": "4 Ni at 2.61 Å, 4 Sn (2 at 3.22 and 2 at 3.26 Å) and 4 Sr at 3.55 Å", "Sn2": "3 Ni (2 at 2.58 and 1 at 3.14 Å, the nearest two 103° apart), 5 Sn (2 at 3.01, 2 at 3.22 and 1 at 3.26 Å) and 4 Sr (2 at 3.41 and 2 at 3.49 Å) [distorted cuboctahedron]", "Sn3": "3 Ni (1 at 2.55 and 2 at 2.61 Å), 2 Sn at 3.01 Å and 4 Sr (1 at 3.19, 2 at 3.45 and 1 at 3.55 Å)"}, "lowest_mixture_of_other_formulas": [{"formula": "SrNiSn2", "space_group": "Cmcm", "share_of_atoms": 0.72, "formation_energy_eV_per_atom": -0.519, "structure_is_from": "the Materials Project"}, {"formula": "Ni6Sn5", "space_group": "C2/c", "share_of_atoms": 0.22, "formation_energy_eV_per_atom": -0.226, "structure_is_from": "our own calculations"}, {"formula": "SrSn2", "space_group": "P6_3mc", "share_of_atoms": 0.06, "formation_energy_eV_per_atom": -0.604, "structure_is_by_analogy": true}], "energy_above_that_mixture_meV_per_atom": 37}, "notes_on_the_results": {"notes": ["The relaxed crystal is itself among the listed phases, one from Alexandria.", "No lower state came from starting with parallel or opposed spins."]}, "run_times": {"relaxation_and_ground_state": ["The learned potential PET-OMat, first guess at the structure, which DFT may not use (20 atoms): 7 s on 4 vCPUs (AMD EPYC).", "r²SCAN single point, 2 runs (20 atoms): 47 s (96 k-points, light settings) and 48 s (24 k-points, spin-polarised) on 4 vCPUs (Intel Xeon).", "r²SCAN single point, 10 runs: from 11 s (20 atoms, 128 k-points, light settings) to 72 s (40 atoms, 64 k-points, spin-polarised, light settings) on 16 vCPUs (Intel Xeon), summing to 5.2 min.", "r²SCAN relaxation (20 atoms, 96 k-points, 5 steps): 25 s on 16 vCPUs (Intel Xeon).", "r²SCAN single point with band energies (20 atoms, 96 k-points, bands at 117 k-points): 42 s on 16 vCPUs (Intel Xeon).", "r²SCAN single point with density of states (20 atoms, 45 k-points, 360-point k-mesh for the density of states): 35 s on 16 vCPUs (Intel Xeon).", "r²SCAN+SOC single point with density of states (20 atoms, 45 k-points, 360-point k-mesh for the density of states): 75 s on 16 vCPUs (Intel Xeon).", "Together these used 2.3 vCPU-hours."]}}